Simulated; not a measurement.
{"formula": "La2Pt4Ge3Si", "space_group": "P-4m2", "property": "electric field gradients and quadrupole couplings", "method": {"name": "r²SCAN", "program": "dft", "known_error": "These runs use's own PAW data, which differ from the ground state's."}, "notes": ["The gradients are for atoms at rest. Vzz is the tensor's principal value of largest size. A coupling is the size of eQVzz/h, for the isotope's tabulated quadrupole moment Q (Stone, IAEA, INDC(NDS)-0833, 2021). A site's number counts its element's sites in the structure's order.", "Spin–orbit coupling is left out, which can move the gradients at and beside Pt. In our tests it moved some heavy elements' by next to nothing, and Bi's in Bi₂Se₃ by over half."], "caution": "Some of these results are doubtful; see the notes after them.", "structure": {"cell": {"a": 4.392, "c": 9.944}, "sites": [["La", "2g", 0, 0.5, 0.256], ["Pt", "1a", 0, 0, 0], ["Pt", "1b", 0.5, 0.5, 0], ["Pt", "2g", 0, 0.5, 0.616], ["Ge", "1c", 0.5, 0.5, 0.5], ["Ge", "2g", 0, 0.5, 0.8694], ["Si", "1d", 0, 0, 0.5]], "relaxed_in": "r²SCAN", "starting_structure": "a calculated one from the Alexandria database"}, "values": {"sites": {"La": {"Vzz_1e21_V_per_m2": 1.49, "asymmetry": 0.56, "isotope": "139La", "quadrupole_coupling_size_MHz": 7.44, "highest_NQR_line_MHz": 1.54}, "Pt1": {"Vzz_1e21_V_per_m2": -0.73, "asymmetry": 0.0, "Vzz_axis": "along c"}, "Pt2": {"Vzz_1e21_V_per_m2": -0.43, "asymmetry": 0.0, "Vzz_axis": "along c"}, "Pt3": {"Vzz_1e21_V_per_m2": -2.91, "asymmetry": 1.0}, "Ge1": {"Vzz_1e21_V_per_m2": -7.42, "asymmetry": 0.0, "isotope": "73Ge", "quadrupole_coupling_size_MHz": 35.2, "highest_NQR_line_MHz": 5.86}, "Ge2": {"Vzz_1e21_V_per_m2": null}, "Si": {"Vzz_1e21_V_per_m2": -2.8, "asymmetry": 0.0}}}, "ground_state": {"method": "r²SCAN", "program": "dft", "energy_above_hull_meV_per_atom": 15, "magnetic_order": "none"}, "notes_on_the_results": {"notes": ["In 10²¹ V/m², Vzz comes out as −0.08 (asymmetry 0.23) at Ge2. That isn't given as a value, since it changes much with the k-points.", "At Pt1, a coarser mesh of k-points changes the gradient by 8%.", "At Pt2, a coarser mesh of k-points changes the gradient by 15%.", "By Löwdin's projections in the DFT code, Pt1's d orbitals hold 9.00 electrons, and dxy + dx²−y² − (dxz + dyz)/2 − dz² is 0.00, with z along the axis of Vzz; Pt2's d orbitals hold 9.00 electrons, and dxy + dx²−y² − (dxz + dyz)/2 − dz² is 0.00, with z along the axis of Vzz; Pt3's d orbitals hold 8.91 electrons, and dxy + dx²−y² − (dxz + dyz)/2 − dz² is +0.05, with z along the axis of Vzz. These counts move charge from anions to cations, so they compare only between sites with like neighbours, and to about 0.03 electron. A positive imbalance makes Vzz more positive, but uneven p orbitals, which aren't counted, often outweigh it.", "The gradient at Pt1, Pt2 and Pt3 is what is left of large parts that cancel.", "At La, Ge1 and Si, a coarser mesh of k-points may change the gradient by up to a quarter, or by 0.04 × 10²¹ V/m² where it is small.", "We haven't compared a gradient at Pt1, Pt2 and Pt3 with measurement, so the known error doesn't cover it.", "Where the asymmetry is near 1, Vzz's sign and axis say little."]}, "run_times": {"this_property": ["r²SCAN single point with electric field gradients (10 atoms, 2,028 k-points): 3.5 min on 4 vCPUs (Intel Xeon).", "r²SCAN single point with electric field gradients on a coarser k-mesh as a check (10 atoms, 968 k-points): 65 s on 4 vCPUs (Intel Xeon).", "r²SCAN single point (10 atoms, 486 k-points): 55 s on 4 vCPUs (AMD EPYC).", "Together these used 22 vCPU-minutes."]}}